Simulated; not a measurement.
{"formula": "EuScGe", "space_group": "I4/mmm", "property": "magnetic moments under pressure", "method": {"name": "r²SCAN, from cells of slightly less and more volume with the shape and atoms relaxed, at 0 K", "program": "dft", "known_error": "In our tests of r²SCAN on three strongly magnetic metals, the net moment's fall with pressure was within 12% of the measured one in two of them, but three times too small in YFe₂, and in 29 crystals whose d ln m/d ln V was 1 or more, another meta-GGA found no magnetic order in half, and typically differed by a factor of two in the rest."}, "notes": ["The remaining notes are on the crystal's structure and ground state.", "r²SCAN puts Eu's filled 4f levels too high, which narrows the gap of a compound of divalent Eu or closes it, and its volume can be 5% too small.", "r²SCAN can choose the wrong magnetic order in a metal."], "values": {"log_moment_slope_with_log_volume": 0.0, "hydrostatic_bulk_modulus_GPa": 51.0}, "structure": {"cell": {"a": 4.386, "c": 15.999}, "sites": [["Eu", "4e", 0, 0, 0.1756], ["Sc", "4c", 0, 0.5, 0], ["Ge", "4e", 0, 0, 0.3809]], "relaxed_in": "r²SCAN", "starting_structure": "a calculated one from the Materials Project"}, "ground_state": {"method": "r²SCAN", "program": "dft", "energy_above_hull_meV_per_atom": 16, "magnetic_order": "antiferromagnetic"}, "notes_on_the_results": {"notes": ["With 2% less and more volume (steps of 0.02 in ln V), and the shape and atoms relaxed, in the same magnetic order, the pressure changes by +1.07 and −0.97 GPa, which is a bulk modulus of 51.0 GPa. Each 1% of volume changes a by 0.33% and c by 0.34%.", "The integral of the spin density's size, which is 2.51 μB per atom, changes by +0.01% when squeezed and by −0.01% when stretched, so d ln m/d ln V is 0.00."]}, "run_times": {"this_property": ["r²SCAN relaxation in a fixed cell, 5 runs (12 atoms, 288 k-points, spin-polarised): from 27 s (1 step) to 92 s (4 steps) on 16 vCPUs (AMD EPYC), summing to 4.2 min."]}}